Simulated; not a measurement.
{"formula": "KCuMnCl5", "space_group": "C2/c", "property": "electric field gradients and quadrupole couplings", "method": {"name": "r²SCAN+U+rVV10 (U = 1.7 eV on Mn)", "program": "dft", "known_error": "In our tests on 74 crystals, none a known magnet or with a U, 83 quadrupole couplings lay typically 10% from the measured ones, but small ones can be far off, and in four salts with nearly degenerate d orbitals Fe's Mössbauer splittings were mostly 1.6 to 3 times too large."}, "notes": ["The gradients are for atoms at rest. Vzz is the tensor's principal value of largest size. A coupling is the size of eQVzz/h, for the isotope's tabulated quadrupole moment Q (Stone, IAEA, INDC(NDS)-0833, 2021). A site's number counts its element's sites in the structure's order.", "The gradients are those of the magnetic state, whose order, uneven filling of the orbitals or slight distortion can give a site a gradient or an asymmetry that the structure's symmetry forbids. Where it makes a site's atoms differ, the largest is given. An NQR line leaves out the hyperfine field of that order, which would split it.", "The remaining notes are on the crystal's structure and ground state.", "r²SCAN binds monovalent Cu in halides too weakly against divalent Cu and the metal, by 0.3 to 0.5 eV for each Cu atom in our tests against measurement. So it makes the real CuCl, CuBr and CuI unstable, and halides with less Cu too stable.", "r²SCAN+U+rVV10 can choose the wrong magnetic order, or give one to a crystal that really has none."], "caution": "The crystal's structure or ground state is in some doubt; see the notes after the results.", "structure": {"cell": {"a": 7.848, "b": 11.712, "c": 9.15, "beta": 110.86}, "sites": [["K", "4e", 0, 0.333, 0.25], ["Cu", "4e", 0, 0.6742, 0.25], ["Mn", "4a", 0, 0, 0], ["Cl", "4e", 0, 0.0708, 0.25], ["Cl", "8f", 0.0816, 0.2061, 0.5934], ["Cl", "8f", 0.1687, 0.4473, 0.9368]], "relaxed_in": "r²SCAN+U+rVV10 (U = 1.7 eV on Mn)", "starting_structure": "a calculated one from the Alexandria database"}, "values": {"sites": {"K": {"Vzz_1e21_V_per_m2": 1.74, "asymmetry": 0.16, "isotope": "39K", "quadrupole_coupling_size_MHz": 2.54, "highest_NQR_line_MHz": 1.28}, "Cu": {"Vzz_1e21_V_per_m2": -14.3, "asymmetry": 0.0, "Vzz_axis": "at 65° to its shortest bond (to Cl)", "isotope": "63Cu", "quadrupole_coupling_size_MHz": 76.0, "highest_NQR_line_MHz": 38.0}, "Mn": {"Vzz_1e21_V_per_m2": -2.57, "asymmetry": 0.56, "isotope": "55Mn", "quadrupole_coupling_size_MHz": 20.5, "highest_NQR_line_MHz": 5.84}, "Cl1": {"Vzz_1e21_V_per_m2": 11.1, "asymmetry": 0.34, "isotope": "35Cl", "quadrupole_coupling_size_MHz": 21.9, "highest_NQR_line_MHz": 11.2}, "Cl2": {"Vzz_1e21_V_per_m2": 12.2, "asymmetry": 0.29, "isotope": "35Cl", "quadrupole_coupling_size_MHz": 24.1, "highest_NQR_line_MHz": 12.2}, "Cl3": {"Vzz_1e21_V_per_m2": 14.3, "asymmetry": 0.29, "isotope": "35Cl", "quadrupole_coupling_size_MHz": 28.3, "highest_NQR_line_MHz": 14.4}}}, "ground_state": {"method": "r²SCAN+U+rVV10", "program": "dft", "energy_above_hull_meV_per_atom": 53, "magnetic_order": "ferrimagnetic"}, "notes_on_the_results": {"notes": ["By Löwdin's projections, Cu's d orbitals hold 9.45 electrons, and dxy + dx²−y² − (dxz + dyz)/2 − dz² is −0.48, with z along the axis of Vzz. These counts move charge from anions to cations, so they compare only between sites with like neighbours, and to about 0.03 electron. A positive imbalance makes Vzz more positive, but uneven p orbitals, which aren't counted, often outweigh it.", "The remaining notes are on the crystal's structure and ground state.", "The gap depends on the magnetic order: on the k-points of the final runs in r²SCAN+U+rVV10, an order with opposed spins at +4.8 meV per Cu or Mn atom has a gap of about 0.5 eV, where the given order has none.", "The electrons with a U may settle in several states, and this is the lowest that a search found in this cell.", "The crystal has moments on Cu, which has no U, and in our tests on such compounds so narrow a gap in r²SCAN+U+rVV10 was typically a seventh of HSE06's."]}, "run_times": {"this_property": ["r²SCAN+U+rVV10 single point with electric field gradients, 2 runs (16 atoms, spin-polarised): 2.2 min (245 k-points) and 5.0 min (504 k-points) on 16 vCPUs (Intel Xeon).", "r²SCAN+U+rVV10 single point (16 atoms, 240 k-points, spin-polarised): 59 s on 16 vCPUs (AMD EPYC).", "Together these used 2.2 vCPU-hours."]}}